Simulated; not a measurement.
{"formula": "Cs2Pb2PaS6", "space_group": "C2/m", "property": "orbital make-up of the electronic states", "method": {"name": "r²SCAN+rVV10, with Löwdin's projections of the states", "program": "our DFT code", "known_error": "In our tests on 61 crystals, our DFT code and VASP agreed within 0.05 eV on a centre and 1 point on a share nine times in ten, but another choice of orbitals often changes a share by 10 to 60% of itself, and typically moves a centre by 0.1 eV, or by 0.3 for an early metal's d and 0.7 for a metal's p."}, "notes": ["Our DFT code projects the states on free atoms' orbitals, made orthogonal by Löwdin's method, and our own script averages over energy, so counts and shares are approximate.", "A shell's centre is the mean energy of the middle 80% of its filled states, over all its element's atoms, and its marks are the means around their 10% and 90% points. Its count includes its share of the bonds, so a formally empty shell has one too.", "Energies are from the Fermi level, and states are counted down to −12 eV, or −17 for Cs 5p, Pb 6s, Pb 6p, Pa 6d and S 3p. A shell may have gaps between its marks, so its centre is a mean and needn't be a level. Weight in a distant band can pull a mark far out, and the centre too.", "In reality the 5f states of Pa are much changed by spin–orbit coupling and by correlation, which are left out, so their figures are only a rough guide.", "Densities of states are of both spins, and are converged to about 5%, except beside narrow peaks and in dips. Those at the Fermi level are averaged over about 0.1 eV, so beside a steep edge they take in its tail.", "The empty d shell of Cs isn't projected on, though those of Ca, Sr and Ba are. So the other atoms' figures take in part of that weight, and can read up to about a fifth higher than they would beside one of those three.", "The rest of the states lies in shells that aren't named, such as most elements' outer s, or in no orbital, as between the atoms. Most metals' empty p shells aren't projected on, so their neighbours' counts and shares take in part of that weight.", "The d shell of Pa is wide enough to take in part of the neighbours' states, so its weight in the filled states and at the Fermi level can be too high.", "These states are calculated without spin–orbit coupling, which would split Cs 5p and Pb 6p.", "The remaining notes are on the crystal's structure and ground state.", "Few compounds of Pa have been made, so a missing competing phase is likelier than usual."], "structure": {"cell": {"a": 7.159, "b": 12.209, "c": 8.545, "beta": 107.08}, "sites": [["Cs", "4g", 0, 0.1757, 0], ["Pb", "4h", 0, 0.333, 0.5], ["Pa", "2c", 0, 0, 0.5], ["S", "4i", 0.2393, 0, 0.3144], ["S", "8j", 0.2201, 0.1542, 0.6861]], "relaxed_in": "r²SCAN+rVV10", "starting_structure": "a calculated one from the Alexandria database"}, "values": {"filled_shells": {"Cs 5p": {"electrons_per_atom": 6.0, "centre_eV": -8.13, "lower_mark_eV": -8.5, "upper_mark_eV": -7.8}, "Pb 6s": {"electrons_per_atom": 1.8, "centre_eV": -6.49, "lower_mark_eV": -9.7, "upper_mark_eV": -0.5}, "Pb 6p": {"electrons_per_atom": 1.6, "centre_eV": null, "lower_mark_eV": null, "upper_mark_eV": -1.7}, "Pa 6d": {"electrons_per_atom": 2.8, "centre_eV": null, "lower_mark_eV": null, "upper_mark_eV": -0.8}, "Pa 5f": {"electrons_per_atom": 1.6, "centre_eV": -1.27, "lower_mark_eV": -3.7, "upper_mark_eV": -0.5}, "S 3p": {"electrons_per_atom": 4.6, "centre_eV": -1.79, "lower_mark_eV": -3.6, "upper_mark_eV": -0.8}}, "states_at_the_fermi_level_per_eV_per_atom": 0.48, "mean_states_per_eV_per_atom_in_ranges_from_the_fermi_level": {"−1.5 to 0 eV": 0.98, "−0.3 to 0 eV": 0.36, "0 to 0.3 eV": 0.3, "0 to 1.5 eV": 0.06}, "shares_at_the_fermi_level_percent": {"S 3p": 61, "Pb 6s": 20, "Pa 5f": 12, "Pa 6d": 4, "Pb 6p": 1, "the rest": 2}, "states_at_the_fermi_level_per_eV_per_atom_of_its_element": {"Pb 6s": 0.53, "Pb 6p": 0.024, "Pa 6d": 0.21, "Pa 5f": 0.63, "S 3p": 0.54}}, "ground_state": {"method": "r²SCAN+rVV10", "program": "our DFT code", "energy_above_hull_meV_per_atom": 78, "magnetic_order": "none"}, "notes_on_the_results": {"notes": ["Part of Pb 6p lies far down, among the s bands, which pull its lower mark down to −11.7 eV, and can pull its centre too, which comes out at −3.98 eV, so neither is given as a value.", "Part of Pa 6d lies far down, among the s bands, which pull its lower mark down to −11.9 eV, and can pull its centre too, which comes out at −4.31 eV, so neither is given as a value.", "Within 1.5 eV of the Fermi level the density of states, per eV and atom and averaged over about 0.1 eV, is highest (2.20) at −1.05 eV. It stays above half of that from −1.38 to −0.83 eV. Within 1.5 eV of the Fermi level it is lowest (0.000) at +1.05 eV.", "The remaining notes are on the crystal's structure and ground state.", "The ground state's Fermi level lies about 0.3 eV below a gap of about 1.6 eV, with 1 hole between them for every 11 atoms."]}, "run_times": {"this_property": ["Our DFT code, r²SCAN+rVV10 single point with density of states (11 atoms, 180 k-points, 968-point k-mesh for the density of states): 71 s on 16 vCPUs (Intel Xeon)."]}}